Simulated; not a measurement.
{"formula": "Fe2TaAl", "space_group": "Fm-3m", "property": "Bader charges", "method": {"name": "r²SCAN, with Bader's analysis of the density", "program": "our DFT code", "known_error": "In our tests on over 100 crystals, our DFT code's and VASP's mean charges of an element differed by 0.01 e in the median, and by about 0.3 e at most, in perchlorates, where our DFT code's match a calculation with all the electrons."}, "notes": ["A Bader charge is not an oxidation state: in a salt it's usually smaller, and in an alloy it also counts how the atoms share the space.", "Our own script averages the atoms' charges, and gives any maximum of the density on a bond between two like atoms of a non-metal or metalloid to those atoms.", "The values leave out spin–orbit coupling.", "The remaining notes are on the crystal's structure and ground state.", "In an intermetallic compound, boride, carbide or silicide of a transition metal, the gap in r²SCAN can be too wide as well as too narrow."], "values": {"mean_charges_e": {"Fe": -1.43, "Ta": 0.99, "Al": 1.87}, "mean_basin_volumes_Å3": {"Fe": 15.7, "Ta": 13.4, "Al": 5.6}}, "structure": {"cell": {"a": 5.865}, "sites": [["Fe", "8c", 0.25, 0.25, 0.25], ["Ta", "4a", 0, 0, 0], ["Al", "4b", 0.5, 0.5, 0.5]], "relaxed_in": "r²SCAN", "starting_structure": "a calculated one from the Open Quantum Materials Database"}, "ground_state": {"method": "r²SCAN", "program": "our DFT code", "energy_above_hull_meV_per_atom": 0, "magnetic_order": "none"}, "run_times": {"this_property": ["Our DFT code, r²SCAN single point with Bader charges (4 atoms, 9×9×9 k-mesh): 12 s on 4 vCPUs (AMD EPYC)."]}}